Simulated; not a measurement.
{"formula": "MgHgS2", "space_group": "P3m1", "property": "Raman spectrum", "method": {"name": "harmonic modes at Γ, from force constants, Born charges and Raman tensors by perturbation theory in r²SCAN, with Placzek's formula for a powder's areas at 532 nm and 300 K, off resonance", "program": "The DFT code, with our own scripts for the modes, their symmetries and their areas", "known_error": "In our tests on 40 insulators, half of 110 measured Raman lines were met within 1.4%, and nine in ten within 7%; the line of largest area was the one that is measured strongest in 8 of 10 crystals (whose spectra we took from memory), and no efficiency was set against a measured one."}, "notes": ["Strongest means of largest area. Widths aren't calculated, and a narrow line may stand taller.", "Only a few kinds of bond are examined in naming a mode's motion, so it may also stretch others.", "The values leave out spin–orbit coupling."], "caution": "Some of these results are doubtful; see the notes after them.", "values": {"lines_allowed_by_symmetry": 6, "strongest_line_cm-1": 197, "strongest_line_percent_of_area": 41, "strongest_line_efficiency_1e-9_per_cm_per_sr": 400, "total_efficiency_1e-9_per_cm_per_sr": 990, "lines": [{"frequency_cm-1": 46, "symmetry": "E", "area_percent_of_strongest": null, "kinetic_energy_and_motion": "S 44%, Mg 34%, Hg 22%"}, {"frequency_cm-1": 149, "symmetry": "A1", "area_percent_of_strongest": 56, "kinetic_energy_and_motion": "S 51%, Hg 30%, Mg 19%; stretches Hg–S"}, {"frequency_cm-1": 197, "symmetry": "E", "area_percent_of_strongest": 100, "kinetic_energy_and_motion": "S 90%; stretches Hg–S"}, {"frequency_cm-1": 269, "symmetry": "A1", "area_percent_of_strongest": 40, "kinetic_energy_and_motion": "S 75%, Mg 25%; stretches Hg–S"}, {"frequency_cm-1": 324, "symmetry": "A1", "area_percent_of_strongest": 40, "kinetic_energy_and_motion": "S 51%, Mg 48%; stretches Mg–S"}, {"frequency_cm-1": 327, "symmetry": "E", "area_percent_of_strongest": 10, "kinetic_energy_and_motion": "Mg 56%, S 44%; stretches Mg–S"}], "optical_modes_by_where_symmetry_allows_them": {"Raman and infrared": "3A1 + 3E"}, "mean_electronic_permittivity": 5.72}, "structure": {"cell": {"a": 4.108, "c": 6.66}, "sites": [["Mg", "1a", 0, 0, 0], ["Hg", "1b", "1/3", "2/3", 0.4892], ["S", "1a", 0, 0, 0.6309], ["S", "1b", "1/3", "2/3", 0.105]], "relaxed_in": "r²SCAN", "starting_structure": "a calculated one from the Open Quantum Materials Database"}, "ground_state": {"method": "r²SCAN", "program": "dft", "energy_above_hull_meV_per_atom": 40, "magnetic_order": "none"}, "notes_on_the_results": {"notes": ["Its lines under 50 cm⁻¹ aren't counted among the strongest, in the shares or in the efficiencies. They lie close to the laser's own line, and their areas go nearly as the inverse square of an unsure frequency. As calculated, and in percent of the strongest line above 50 cm⁻¹, the area is 406 at 46 cm⁻¹.", "For the three strongest lines above 50 cm⁻¹, the sites with at least 15% of the kinetic energy are: S1 (89%) in the E line at 197 cm⁻¹; S1 (37%), Hg (30%) and Mg (19%) in the A1 line at 149 cm⁻¹; Mg (48%) and S1 (47%) in the A1 line at 324 cm⁻¹. An element's sites are numbered in the structure's order.", "With a least direct gap of only 1.16 eV in r²SCAN, the Raman strengths are rough, and in our test a gap of 1.2 eV gave ZnO the wrong strongest line. They grow fast as a gap narrows, so any error in the gap shows in them, and a laser of 2.33 eV that is near the real gap, or above it, gives other strengths, by resonance.", "Polar modes are given at their transverse frequencies, with only the Raman area that is scattered within about 15 cm⁻¹ of those. Their longitudinal and oblique waves scatter at other frequencies, up to 378 cm⁻¹, and are left out of the lines, the total and the shares.", "A separate calculation of its harmonic spectrum, by frozen waves, found no imaginary mode at its own wavevectors.", "The remaining notes are on the crystal's structure and ground state.", "Another structure of this formula, one from Alexandria in space group Pna2_1, lies 5 meV per atom below the crystal.", "Without spin–orbit coupling, a narrow gap in r²SCAN of a compound of Sb, Te, Hg or Tl can be too wide as well as too narrow."]}, "run_times": {"this_property": ["r²SCAN DFPT Γ-point phonons, permittivity and Born charges with their ground state (4 atoms, 288 k-points, 1,125-point k-mesh for the density and further k-points of its own for the field's response): 25 s on 16 vCPUs (AMD EPYC).", "r²SCAN DFPT Raman tensors and χ⁽²⁾ with their ground state (4 atoms, 144 k-points, 1,008-point k-mesh for the density and further k-points of its own for the field's response): 2.3 min on 16 vCPUs (AMD EPYC).", "Together these used 43 vCPU-minutes."]}}